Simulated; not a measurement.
{"molecule": "As(OEt)2", "what": "The cross section and rate for the ionisation of diethoxoarsenic by electrons, with its polarisability, in the gas", "formula": "C4H10AsO2", "ligands": {"OEt": "ethoxo"}, "about": "Each species is calculated as one molecule in vacuum, in its lowest form found. Molecules are chosen to fill series, and some have never been made.", "series": ["The ions of M(OEt)2, in the gas", "The ions of AsX2, in the gas", "The ions of As(OEt)ₙ, in the gas"], "method": {"structure": "The lowest form found of the neutral, a doublet, from starts that the learned potential OrbMol-v2 proposed. It was relaxed in ωB97X-D3(BJ), in PySCF.", "cross_section": "The binary-encounter-Bethe (BEB) model of Kim and Rudd (Phys. Rev. A 50, 3954), a formula with no fitted constant, on the binding and kinetic energies of Hartree–Fock orbitals from PySCF 2.15.1. Those are in def2-TZVP. The level with the largest share (96%) of the orbital that ωB97X-D3(BJ)'s ion lacks is moved to ωB97M-V's vertical ionisation energy, as is any that lies above that, and the others keep Hartree–Fock's energies, which are often too deep. The rates depend strongly on those levels, so they're rougher than the peak. It's the total over all the ions that a collision gives, but leaves out excitation followed by autoionisation. Orbitals of like energies are listed together. Atoms beyond Ne have that basis uncontracted, and SBKJC core potentials, after Huo and Kim (Chem. Phys. Lett. 319, 576). Ionisation from those cores is left out.", "on_G₀W₀'s_levels": "The same sum, on ωB97X-D3(BJ)'s orbitals in that basis, with their binding energies from PySCF's G₀W₀ (density-fitted, by analytic continuation), and with no level moved. Each estimates a band of the photoelectron spectrum, without spin–orbit coupling, though beyond about 20 eV a real band often breaks up into satellites. Levels that DFT puts deeper than 40 eV only keep DFT's energies, and are marked so. A level's make-up is Löwdin's, in the free atoms' orbitals. Each spin has levels of its own, which only roughly stand for the ion's multiplets.", "dipole_and_polarisability": "ωB97M-V without its VV10 term, in PySCF, with all electrons in x2c-TZVPPall and diffuse functions. The polarisability is the electronic part alone, from the dipole in small static fields."}, "checks_against_measurements": ["On 13 measured peak cross sections of main-group molecules (etchants, CO2 and halides of Si, Ga, Ge and Sn), BEB on Hartree–Fock's levels is off by a mean of 1.54 Å² (20.6%), and it misses the limits that were set beforehand (20% in values, 50% in their differences, and 85% of those with the right sign). Its mean signed error is -9.8%, and its largest is 3.71 Å². Its differences between related molecules are 38% off, and 10 of the 11 that are clearly not zero have the right sign. On those 13, BEB on G₀W₀'s levels is off by 22.7%, and misses the limits too. On 7 more (alcohols, oxides of nitrogen and C2H2), which are too few to judge, the two are off by 12.5% and 20.6%, or 16.1% and 19.5% with a rough value for SiMe4.", "The rates, and the cross sections away from the peak, aren't checked.", "On 240 measured photoelectron bands up to 20 eV, of 50 small closed-shell molecules with no metal (matched in order), G₀W₀ is off by a mean of 0.24 eV (1.6%) and at most 1.0 eV, which passes the limit of 3% that was set beforehand. On 58 measured first bands of closed shells, many with heavy atoms, G₀W₀ is off by a mean of 0.15 eV (1.3%) and at most 0.5 eV, which passes the limit of 3% that was set beforehand. Radicals' aren't checked.", "On 16 measured polarisabilities (of hydrides, halides, three metallocenes and OsO4), ωB97M-V is off by a mean of 0.31 Å³ (3.6%), which passes the limit of 6% that was set beforehand, as do its trends. It had no case like this one, so this counts as unchecked."], "vertical_ionisation_energy_eV": {"ωB97M-V": 7.61, "PBE0-D3(BJ)": 7.66, "r²SCAN-D4": 7.62, "B2GP-PLYP-D3(BJ)": 7.55, "CCSD(T)": 7.59}, "Hartree–Fock_orbitals_[binding_eV,kinetic_eV,electrons]": [[8.7, 24.9, 1, "moved to the ionisation energy"], [11.0, 43.2, 1], [11.6, 47.8, 1], [12.1, 51.7, 2], [12.5, 38.2, 2], [12.6, 46.6, 1], [13.0, 41.7, 1], [13.8, 37.4, 2], [14.1, 36.2, 2], [14.5, 31.4, 2], [14.7, 35.0, 2], [15.1, 27.4, 1], [15.5, 27.7, 1], [15.7, 45.1, 3], [16.1, 41.2, 1], [17.2, 31.1, 2], [17.9, 40.0, 2], [18.0, 29.8, 2], [20.5, 35.0, 1], [21.4, 34.5, 1], [22.8, 37.8, 3], [23.3, 34.8, 1], [27.5, 38.4, 4], [36.1, 70.3, 2], [36.9, 64.9, 2], [306.1, 436.0, 8], [559.3, 794.5, 4]], "BEB_cross_section_Å²": {"8 eV": 0.0564, "10 eV": 0.359, "12 eV": 0.681, "15 eV": 1.88, "20 eV": 5.25, "30 eV": 10.7, "50 eV": 15.5, "70 eV": 16.7, "100 eV": 16.5, "200 eV": 13.3, "500 eV": 7.91, "1000 eV": 4.82}, "its_peak": {"eV": 79, "Å²": 16.8}, "BEB_rate_coefficient_for_Maxwellian_electrons_m³_per_s": {"kT = 2 eV": {"value": 4.8e-16, "with_the_methods'_highest_and_lowest_ionisation_energies": [4.7e-16, 4.9e-16]}, "kT = 3 eV": {"value": 3.2e-15, "with_the_methods'_highest_and_lowest_ionisation_energies": [3.2e-15, 3.3e-15]}, "kT = 5 eV": {"value": 2e-14, "with_the_methods'_highest_and_lowest_ionisation_energies": [2e-14, 2e-14]}, "kT = 10 eV": {"value": 1.1e-13, "with_the_methods'_highest_and_lowest_ionisation_energies": [1.1e-13, 1.1e-13]}}, "on_G₀W₀'s_levels": {"G₀W₀_levels_[binding_eV,kinetic_eV,electrons,make-up]": [[7.8, 27.3, 1, "79% As 4p"], [10.1, 52.9, 1, "63% O 2p"], [10.4, 54.2, 1, "64% O 2p"], [10.7, 56.7, 2, "72% O 2p"], [11.5, 38.8, 2, "31% O 2p, 24% C 2p"], [11.5, 48.4, 1, "47% O 2p, 27% C 2p"], [11.8, 44.5, 1, "37% O 2p, 32% C 2p"], [12.9, 40.0, 2, "36% C 2p, 26% O 2p"], [13.2, 34.1, 2, "47% C 2p, 36% H 1s"], [13.7, 32.9, 4, "46% C 2p, 33% H 1s"], [14.3, 36.0, 2, "49% C 2p"], [14.3, 46.0, 1, "44% C 2p, 40% O 2p"], [14.5, 40.7, 2, "49% C 2p, 34% O 2p"], [14.6, 28.7, 1, "50% C 2p, 21% H 1s"], [15.9, 29.3, 2, "60% C 2p, 25% H 1s"], [16.5, 40.6, 2, "42% O 2p, 34% C 2p"], [16.6, 27.9, 2, "54% C 2p, 22% H 1s"], [18.7, 35.7, 1, "24% C 2p, 22% O 2p"], [19.1, 36.3, 1, "24% C 2p, 20% H 1s"], [20.5, 38.7, 3, "31% C 2s, 29% H 1s"], [20.8, 34.9, 1, "25% C 2s, 23% As 4s"], [24.2, 39.4, 4, "50% C 2s, 24% H 1s"], [30.4, 70.4, 2, "66% O 2s"], [31.2, 63.9, 2, "62% O 2s"], [280.1, 435.5, 8, "99% C 1s", "DFT's"], [523.0, 793.8, 4, "100% O 1s", "DFT's"]], "BEB_cross_section_Å²": {"8 eV": 0.019, "10 eV": 0.286, "12 eV": 0.85, "15 eV": 2.61, "20 eV": 6.66, "30 eV": 12.8, "50 eV": 17.9, "70 eV": 19.0, "100 eV": 18.6, "200 eV": 14.9, "500 eV": 8.78, "1000 eV": 5.33}, "its_peak": {"eV": 76, "Å²": 19.1}, "BEB_rate_coefficient_for_Maxwellian_electrons_m³_per_s": {"kT = 2 eV": 5.4e-16, "kT = 3 eV": 3.9e-15, "kT = 5 eV": 2.5e-14, "kT = 10 eV": 1.3e-13}, "agreement": "Its first level, at 7.85 eV, is 3% above ωB97M-V's vertical ionisation energy. Its peak is 14% above that on Hartree–Fock's levels, and its rate at kT = 3 eV is 22% above theirs."}, "in_ωB97M-V": {"dipole_moment_D": 1.04, "mean_polarisability_Å³": 13.6}, "atoms_in_ωB97X-D3(BJ)_Å": "As 0.000 0.000 0.000; C 1.047 -3.862 -0.769; C 0.578 -2.720 0.113; O 0.223 -1.610 -0.717; H 0.256 -4.156 -1.475; H 1.934 -3.563 -1.350; H 1.311 -4.738 -0.155; H -0.301 -3.023 0.711; H 1.371 -2.425 0.823; C 3.918 -0.111 1.109; C 2.780 0.034 0.116; O 1.554 0.191 0.839; H 4.878 -0.217 0.579; H 3.769 -1.001 1.741; H 3.976 0.771 1.764; H 2.722 -0.850 -0.542; H 2.936 0.916 -0.531", "run_times": ["ωB97X-D3(BJ) relaxations of a neutral species, with its vibrations, and its single points in four functionals and with spin–orbit coupling, and its ions at that structure, its Hartree–Fock orbitals and its dipole in small fields, in PySCF (17 atoms): 732 s on 8 vCPUs (AMD EPYC).", "ωB97X-D3(BJ) single points of a neutral and its cation, with the neutral's Hartree–Fock orbitals and G0W0 levels, in PySCF (17 atoms): 200 s on 8 vCPUs (AMD EPYC)."]}